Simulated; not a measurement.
{"film": "amorphous InGaZnO₄ of low density (5.24 g/cm³)", "defect": "one added H", "series": "Added H atoms in amorphous InGaZnO₄ of low density (5.24 g/cm³), from site to site", "method": "Plane-wave PAW DFT in our DFT code, at the one k-point (¼, ¼, ¼) and at the film's own fixed lattice. r²SCAN found the structures, with the middle of a smooth cutoff at 330 eV in the searches and then at 540 eV. HSE06, DD-PBE0 and HISS are single points at those structures, at 510 eV. DD-PBE0 has 1/ε∞ = 0.307 of exact exchange, by the film's calculated ε∞, and HISS is a double range-separated hybrid. An even number of electrons was relaxed without spin, and then tested for a lower magnetic state in r²SCAN, but in the hybrids only at saddles with a narrow gap. \"HSE06, relaxed\" is no single point, but has each structure converged again in HSE06. At each charge DFT relaxed starting structures about the site, and for a full shell that stayed there a learned potential proposed more. The lowest form at the site was taken, which needn't be the lowest in the cell. Where hops were searched, it then settled, step by step, into any lower minimum that it reaches with its electrons kept, either over less than 0.2 eV or, if that minimum is no hop away, by a way no higher than its lowest hop. Values are for the settled form unless they say otherwise. H was searched throughout one sphere, of radius 3.5 Å about an O, so its forms lie at different places. At +1 it's a hydroxyl. At −1 it was searched as H⁻ on metal, and separately as a hydroxyl beside two electrons that metals trap within 4.2 Å of the H, and a level takes the lower of those in each method unless it says otherwise. That second search mostly began by drawing two metals together as the O between them made way. It had no learned potential, hops or settling, so how fast its form arises is unknown, and charge 0 wasn't started from it. A hop moves an O or H by over 1.5 Å to another site, or changes what an H is bonded to. It keeps any trapped electrons at every minimum and saddle on its way, and in r²SCAN has a barrier back of at least 0.15 eV. Its barrier is r²SCAN's highest saddle over the start, with no zero-point energy or correction for images. Where it has several, those within 0.1 eV of that one were tested too, and some lower ones, as where its prefactor is large. Its rate adds the waiting time over any of them that lengthens the wait by a quarter or more in some method. An untested one may still be the slowest. A rate is along that one way, and counts no time in any minimum but the start. A hop's end may fall further. A single hop may be undone, so these aren't the activation energies of diffusion. Climbing-image nudged elastic bands (NEBs) ran towards the likeliest neighbouring minima. A saddle was sought at each hump, and any that converged was relaxed down both sides, until saddles, or NEBs with no hump, joined the two ends, or a few rounds had run. The lowest hops found are given, with each sort of end in turn. Rates are from harmonic transition-state theory with quantum modes and no thermal expansion, times Skodje and Truhlar's tunnelling factor for a parabolic barrier. A prefactor is one saddle's rate divided by exp(−barrier/kT), so it includes the zero-point energy, which the barrier leaves out. Every method's rate has r²SCAN's prefactor, in which any other mode within 15 cm⁻¹ of zero counts as 15. The modes are the whole cell's, at the lower cutoff. Structures and charges are r²SCAN's. In, Ga and Zn count as bonded to O within 2.65, 2.35 and 2.5 Å, and to H within 2.45, 2.2 and 2.25. A bond to O is broken or made if it passes that by 0.15 Å on both sides. Coordinates are in Å from the O, the vacant site, the H or the middle of two H.", "film's_making": "The film is modelled by 8 cubic, periodic and stoichiometric cells of 168 atoms, with no surface and no hydrogen of their own. A learned potential cooled each from a melt, at 10 K/ps from 1,900 to 700 K, in a swollen box that it then released, which left it less dense, with wider voids. r²SCAN relaxed the cells to zero pressure, though a cube keeps a shear stress of about 1 GPa, and aged them: it put a vacancy (neutral, and +2) or a proton at each O, or a hydride beside each metal atom, relaxed, undid that and relaxed again, and kept any form that was over 0.04 eV lower with no O–O or metal–metal bond. A wider search can still find lower ones. A sputtered or ALD film isn't made so, and its structure may differ.", "known_errors": "At 34 sites r²SCAN's search was repeated with twice the effort and another seed. Of their 50 lowest barriers, 37 stayed within 0.05 eV. The rest moved by a median of 24%, and three several-fold, mostly as the defect began in another form. At the full cutoff and with opposite finite differences, 12 hops' r²SCAN prefactors moved by 0.08 of a decade (root mean square; 20%), but the harmonic approximation itself wasn't tested. Converged again in cells eight times as large, in r²SCAN at the lower cutoff, 61 barriers moved by 0.10 eV (root mean square; 12% of their mean), and most where the defect rearranges the film widely. Nine more had saddles whose filled level lay over r²SCAN's conduction edge or within 0.3 eV of it, and at least four of those ionised. Even with their electrons kept at the defect, the nine fell by 25% on average (17% in HSE06 at those structures), and two by over 75%. At the same structures, 31 r²SCAN barriers differed in VASP by 0.05 eV (root mean square; 6%). Against the RPA at the same structures, 36 barriers of defects with H were on average 12% lower in r²SCAN, and 7 to 8% in HSE06 and DD-PBE0, while HISS's scattered by 12%. For 24 of bare vacancies, the root mean square difference was 5% in HSE06 and DD-PBE0, 10% in r²SCAN and 14% in HISS. ", "lab_check": "We found no measurement of single hops in a film, or of H⁻'s, so only H⁺'s long-range diffusion was tested. For H⁺ in crystalline In₂O₃, HSE06's diffusivity at 450 °C was 6 times the measured one, within our bar of 30 times, but its activation energy was 44% (0.21 eV) too high, which misses our bar of 25%. In amorphous InGaZnO₄, HSE06's diffusivity (a geometric mean of eight cells) was off from four measured ones by a factor of 12 (from the logarithms' root mean square), within the bar of 30, being about 12 times too low at 100 °C and 19 times too high at 400. Its activation energy was 54% (0.44 eV) over the slope through those four, which misses the bar of 25%, and the other methods' were 46 to 68% over. The search was widened after the first comparison, in which HSE06 had a factor of 14 and 61%. The four are from one study, by way of a later paper's figure, of films rich in H whose ratio we took to be 1:1:1, and don't lie on one line: deuterium's slope up to 200 °C is 0.89 eV, and H's from 300 °C is 1.29. In crystalline ZnO, where we set no bar as measured slopes disagree, HSE06's diffusivity at 300 °C was about 85 times two measured ones, which traps may lower. Models of films' anneals and transistors' drift that were built on like calculations have missed their tests against measurements.", "cell": {"atoms": "In24 Ga24 Zn24 O96", "side_Å": 13.5, "film's_density_g/cm³": 5.24}, "site": "cell 4, site 93, an O that was chosen at random, apart from its cell's others", "charges": [{"charge": "+1", "start": {"hydrogen_is": "a hydroxyl", "hydrogen": [{"nearest_O_Å": 0.973, "next_O_Å": 2.14, "between_those_O_Å": 3.01, "nearest_O's_metals": "Ga at 1.89 Å (4 O), Zn at 2.02 Å (4 O)", "Bader_charge_e": 0.59}]}, "search": "15 relaxations at neighbouring places, 46 NEBs and 65 saddles", "hops": [{"hop": "the proton moves to another O", "saddles_on_the_way": 2, "H_moves_Å": [0.98], "film's_change": {"furthest_move": "Ga by 1.13 Å", "move_over_0.5_Å": "1 Ga", "bonds_broken": "1 Ga–O", "bonds_made": "1 Ga–O"}, "saddle": {"its_unstable_mode_moves_most": "H", "hydrogen": [{"nearest_O_Å": 1.209, "next_O_Å": 1.26, "between_those_O_Å": 2.45, "nearest_O's_metals": "Ga at 1.91 Å (4 O), Ga at 1.92 Å (4 O), Zn at 2.23 Å (4 O)", "Bader_charge_e": 0.63}], "atoms_within_3.5_Å_of_the_moving_H_xyz": "H 0.00 0.00 0.00; O -0.39 -0.93 -0.67; O 0.09 0.96 0.81; Ga -1.58 0.77 1.52; Ga -1.30 -2.12 0.52; O -1.59 -1.04 1.95; Zn -2.41 -0.24 -1.33; Ga 0.31 -1.39 -2.40; Zn 1.40 1.26 2.18; O -2.67 1.18 -0.01; O 0.86 0.34 -2.80; In 1.30 3.18 -0.57; O -2.86 -1.96 -0.46", "imaginary_wavenumber_cm⁻¹": 906}, "end": {"hydrogen_is": "a hydroxyl", "hydrogen": [{"nearest_O_Å": 1.001, "next_O_Å": 1.75, "between_those_O_Å": 2.69, "nearest_O's_metals": "Ga at 1.86 Å (4 O), Zn at 1.93 Å (4 O)", "Bader_charge_e": 0.63}]}, "end_over_the_start_eV": {"r²SCAN": 0.15, "HSE06": 0.06, "DD-PBE0": 0.03, "HISS": -0.03, "HSE06, relaxed": 0.06}, "barrier_eV": {"r²SCAN": 0.33, "HSE06": 0.27, "DD-PBE0": 0.28, "HISS": 0.27, "HSE06, relaxed": 0.27}, "barrier's_range_across_methods": {"eV": 0.06, "percent_of_their_mean": 23}, "zero-point_change_eV": -0.11, "other_saddles_that_slow_it": [{"over_r²SCAN's_highest_eV": {"r²SCAN": -0.08, "HSE06": 0.01, "DD-PBE0": 0.02, "HISS": 0.06}, "imaginary_wavenumber_cm⁻¹": 94, "zero-point_change_eV": -0.01, "prefactor_THz": {"100 °C": 4.5, "250 °C": 4.4, "400 °C": 4.4}}], "rates": {"100 °C": {"prefactor_THz": 380.0, "log10_of_the_rate_per_second": {"r²SCAN": 9.1, "HSE06": 8.9, "DD-PBE0": 8.6, "HISS": 8.3, "HSE06, relaxed": 8.9}, "range_in_decades": 0.9, "H's_rate_over_D's": 1.4}, "250 °C": {"prefactor_THz": 120.0, "log10_of_the_rate_per_second": {"r²SCAN": 10.1, "HSE06": 10.0, "DD-PBE0": 9.8, "HISS": 9.5, "HSE06, relaxed": 10.0}, "range_in_decades": 0.6, "H's_rate_over_D's": 1.3}, "400 °C": {"prefactor_THz": 69.0, "log10_of_the_rate_per_second": {"r²SCAN": 10.6, "HSE06": 10.5, "DD-PBE0": 10.4, "HISS": 10.2, "HSE06, relaxed": 10.5}, "range_in_decades": 0.4, "H's_rate_over_D's": 1.3}}, "notes": ["Its rates, and H's over D's (in r²SCAN), count the other saddle given too, while the barrier and the prefactor beside them are those of r²SCAN's highest alone. A height over it is from single points at both saddles, as the search left them, with spin tested only at a narrow gap. Relaxed HSE06 takes HSE06's."]}, {"hop": "the proton moves to another O", "saddles_on_the_way": 3, "H_moves_Å": [3.81], "film's_change": {"furthest_move": "Ga by 1.13 Å", "move_over_0.5_Å": "1 Ga and 1 O", "bonds_broken": "1 Ga–O", "bonds_made": "1 Ga–O"}, "saddle": {"its_unstable_mode_moves_most": "H", "hydrogen": [{"nearest_O_Å": 1.216, "next_O_Å": 1.25, "between_those_O_Å": 2.47, "nearest_O's_metals": "Ga at 1.85 Å (4 O), Ga at 1.87 Å (4 O)", "Bader_charge_e": 0.61}], "atoms_within_3.5_Å_of_the_moving_H_xyz": "H 0.00 0.00 0.00; O -0.05 1.18 0.29; O 0.13 -1.22 -0.27; Ga 0.78 1.94 -1.20; Zn 1.98 -0.96 -1.02; Ga -0.93 1.22 1.91; O -0.35 -0.36 2.63; In -1.21 -1.89 1.52; O 2.32 0.95 -1.10; O -0.20 1.14 -2.58; In -1.35 -2.13 -1.49; O -2.67 -1.26 0.10; O -2.62 1.60 1.18", "imaginary_wavenumber_cm⁻¹": 846}, "end": {"hydrogen_is": "a hydroxyl", "hydrogen": [{"nearest_O_Å": 0.969, "next_O_Å": 2.58, "between_those_O_Å": 3.19, "nearest_O's_metals": "Zn at 2.07 Å (4 O), In at 2.16 Å (5 O), In at 2.50 Å (5 O)", "Bader_charge_e": 0.56}]}, "end_over_the_start_eV": {"r²SCAN": 0.21, "HSE06": 0.18, "DD-PBE0": 0.15, "HISS": 0.1, "HSE06, relaxed": 0.19}, "barrier_eV": {"r²SCAN": 0.78, "HSE06": 0.84, "DD-PBE0": 0.88, "HISS": 0.91, "HSE06, relaxed": 0.85}, "barrier's_range_across_methods": {"eV": 0.13, "percent_of_their_mean": 15}, "zero-point_change_eV": -0.12, "other_saddles_that_slow_it": [{"over_r²SCAN's_highest_eV": {"r²SCAN": -0.1, "HSE06": -0.13, "DD-PBE0": -0.15, "HISS": -0.19}, "imaginary_wavenumber_cm⁻¹": 151, "zero-point_change_eV": -0.01, "prefactor_THz": {"100 °C": 8.4, "250 °C": 8.8, "400 °C": 8.9}}], "rates": {"100 °C": {"prefactor_THz": 150.0, "log10_of_the_rate_per_second": {"r²SCAN": 3.4, "HSE06": 2.6, "DD-PBE0": 2.2, "HISS": 1.8, "HSE06, relaxed": 2.6}, "range_in_decades": 1.5, "H's_rate_over_D's": 2.2}, "250 °C": {"prefactor_THz": 55.0, "log10_of_the_rate_per_second": {"r²SCAN": 6.0, "HSE06": 5.5, "DD-PBE0": 5.2, "HISS": 4.9, "HSE06, relaxed": 5.4}, "range_in_decades": 1.1, "H's_rate_over_D's": 1.9}, "400 °C": {"prefactor_THz": 32.0, "log10_of_the_rate_per_second": {"r²SCAN": 7.4, "HSE06": 7.0, "DD-PBE0": 6.8, "HISS": 6.6, "HSE06, relaxed": 7.0}, "range_in_decades": 0.8, "H's_rate_over_D's": 1.7}}, "notes": ["Its rates, and H's over D's (in r²SCAN), count the other saddle given too, while the barrier and the prefactor beside them are those of r²SCAN's highest alone. A height over it is from single points at both saddles, as the search left them, with spin tested only at a narrow gap. Relaxed HSE06 takes HSE06's."]}, {"hop": "the proton moves to another O", "saddles_on_the_way": 2, "H_moves_Å": [2.49], "film's_change": {"furthest_move": "Ga by 1.12 Å", "move_over_0.5_Å": "1 Ga and 1 O", "bonds_broken": "1 Ga–O", "bonds_made": "1 Ga–O"}, "saddle": {"its_unstable_mode_moves_most": "H", "hydrogen": [{"nearest_O_Å": 1.203, "next_O_Å": 1.24, "between_those_O_Å": 2.33, "nearest_O's_metals": "Zn at 1.88 Å (3 O), Zn at 2.01 Å (4 O), Ga at 2.07 Å (5 O)", "Bader_charge_e": 0.61}], "atoms_within_3.5_Å_of_the_moving_H_xyz": "H 0.00 0.00 0.00; O 0.70 -0.36 -0.91; O -1.02 0.65 0.29; Ga -0.83 0.86 -1.58; Zn 2.47 0.29 -0.92; Ga -2.14 -0.02 1.58; Zn 0.47 -2.33 -1.27; O -0.04 2.52 -1.75; O -1.53 -1.63 2.16; O -1.56 -0.34 -2.81; O -1.17 -3.09 -0.60", "imaginary_wavenumber_cm⁻¹": 974}, "end": {"hydrogen_is": "a hydroxyl", "hydrogen": [{"nearest_O_Å": 0.972, "next_O_Å": 2.19, "between_those_O_Å": 2.72, "nearest_O's_metals": "Zn at 1.96 Å (3 O), Ga at 2.09 Å (5 O), Zn at 2.13 Å (4 O)", "Bader_charge_e": 0.6}]}, "end_over_the_start_eV": {"r²SCAN": 0.55, "HSE06": 0.55, "DD-PBE0": 0.54, "HISS": 0.55, "HSE06, relaxed": 0.56}, "barrier_eV": {"r²SCAN": 0.88, "HSE06": 0.87, "DD-PBE0": 0.89, "HISS": 0.94, "HSE06, relaxed": 0.88}, "barrier's_range_across_methods": {"eV": 0.07, "percent_of_their_mean": 8}, "zero-point_change_eV": -0.12, "rates": {"100 °C": {"prefactor_THz": 300.0, "log10_of_the_rate_per_second": {"r²SCAN": 2.6, "HSE06": 2.8, "DD-PBE0": 2.5, "HISS": 1.8, "HSE06, relaxed": 2.6}, "range_in_decades": 1.0, "H's_rate_over_D's": 4.8}, "250 °C": {"prefactor_THz": 86.0, "log10_of_the_rate_per_second": {"r²SCAN": 5.5, "HSE06": 5.6, "DD-PBE0": 5.4, "HISS": 4.9, "HSE06, relaxed": 5.5}, "range_in_decades": 0.7, "H's_rate_over_D's": 3.0}, "400 °C": {"prefactor_THz": 46.0, "log10_of_the_rate_per_second": {"r²SCAN": 7.1, "HSE06": 7.2, "DD-PBE0": 7.0, "HISS": 6.6, "HSE06, relaxed": 7.1}, "range_in_decades": 0.5, "H's_rate_over_D's": 2.4}}}]}, {"charge": "−1", "start": {"hydrogen_is": "H on metal", "hydrogen": [{"nearest_O_Å": 2.496, "its_metals": "Zn at 1.68 Å (4 O), Zn at 1.75 Å (3 O)", "Bader_charge_e": -0.41}]}, "search": "22 relaxations at neighbouring places, 19 NEBs and 26 saddles", "ionising": "It can give electrons to the conduction band, as it becomes a hydroxyl. In r²SCAN the lowest such way found has its top 0.85 eV over the start. That is only an upper bound, and has no rate, since the band lies well over its true edge at this k-point.", "hops": [{"hop": "H moves among the metals", "saddles_on_the_way": 4, "H_moves_Å": [3.1], "film's_change": {"furthest_move": "O by 1.67 Å", "move_over_0.5_Å": "7 O, 1 Zn and 2 In", "bonds_broken": "3 In–O, 1 Ga–O and 2 Zn–O", "bonds_made": "3 In–O, 1 Ga–O and 1 Zn–O"}, "saddle": {"its_unstable_mode_moves_most": "O", "hydrogen": [{"nearest_O_Å": 2.548, "its_metals": "Zn at 1.68 Å (4 O), Zn at 1.70 Å (4 O)", "Bader_charge_e": -0.41}], "moving_O's_metals": "Ga at 1.86 Å (4 O), In at 2.04 Å (5 O), Zn at 2.35 Å (4 O), In at 2.62 Å (6 O)", "atoms_within_3.5_Å_of_the_moving_O_xyz": "O 0.00 0.00 0.00; Ga 0.72 -0.31 -1.68; In -2.04 -0.02 0.03; Zn 1.26 -1.79 0.86; In 0.05 2.56 -0.54; H 0.07 -1.64 2.07; O 2.07 -1.37 -0.94; O 0.79 1.45 -2.22; O -1.81 2.10 0.46; O -0.41 -1.18 -2.82; O -2.37 -2.09 -0.46", "imaginary_wavenumber_cm⁻¹": 86}, "end": {"hydrogen_is": "H on metal", "hydrogen": [{"nearest_O_Å": 2.821, "its_metals": "Zn at 1.54 Å (3 O)", "Bader_charge_e": -0.37}]}, "end_over_the_start_eV": {"r²SCAN": 0.15, "HSE06": 0.13, "DD-PBE0": 0.08, "HISS": 0.01, "HSE06, relaxed": 0.12}, "barrier_eV": {"r²SCAN": 0.63, "HSE06": 0.69, "DD-PBE0": 0.68, "HISS": 0.75, "HSE06, relaxed": 0.69}, "barrier's_range_across_methods": {"eV": 0.12, "percent_of_their_mean": 18}, "zero-point_change_eV": -0.01, "other_saddles_that_slow_it": [{"over_r²SCAN's_highest_eV": {"r²SCAN": -0.01, "HSE06": 0.05, "DD-PBE0": 0.06, "HISS": 0.08}, "imaginary_wavenumber_cm⁻¹": 80, "zero-point_change_eV": -0.02, "prefactor_THz": {"100 °C": 10.0, "250 °C": 9.2, "400 °C": 8.8}}, {"over_r²SCAN's_highest_eV": {"r²SCAN": -0.06, "HSE06": 0.0, "DD-PBE0": 0.0, "HISS": -0.03}, "imaginary_wavenumber_cm⁻¹": 74, "zero-point_change_eV": 0.01, "prefactor_THz": {"100 °C": 2.3, "250 °C": 2.6, "400 °C": 2.8}}, {"over_r²SCAN's_highest_eV": {"r²SCAN": -0.12, "HSE06": -0.03, "DD-PBE0": -0.03, "HISS": -0.07}, "imaginary_wavenumber_cm⁻¹": 61, "zero-point_change_eV": 0.01, "prefactor_THz": {"100 °C": 0.66, "250 °C": 0.74, "400 °C": 0.78}}], "rates": {"100 °C": {"prefactor_THz": 18.0, "log10_of_the_rate_per_second": {"r²SCAN": 4.1, "HSE06": 2.5, "DD-PBE0": 2.6, "HISS": 1.6, "HSE06, relaxed": 2.5}, "range_in_decades": 2.5, "H's_rate_over_D's": 0.9}, "250 °C": {"prefactor_THz": 19.0, "log10_of_the_rate_per_second": {"r²SCAN": 6.4, "HSE06": 5.2, "DD-PBE0": 5.3, "HISS": 4.7, "HSE06, relaxed": 5.2}, "range_in_decades": 1.7, "H's_rate_over_D's": 1.0}, "400 °C": {"prefactor_THz": 19.0, "log10_of_the_rate_per_second": {"r²SCAN": 7.6, "HSE06": 6.7, "DD-PBE0": 6.7, "HISS": 6.3, "HSE06, relaxed": 6.7}, "range_in_decades": 1.3, "H's_rate_over_D's": 1.0}}, "notes": ["Its rates, and H's over D's (in r²SCAN), count the other saddles given too, while the barrier and the prefactor beside them are those of r²SCAN's highest alone. A height over it is from single points at both saddles, as the search left them, with spin tested only at a narrow gap. Relaxed HSE06 takes HSE06's."]}, {"hop": "H moves among the metals", "saddles_on_the_way": 2, "H_moves_Å": [3.02], "film's_change": {"furthest_move": "Zn by 1.11 Å", "move_over_0.5_Å": "1 Zn and 2 O", "bonds_broken": "1 In–O and 1 Zn–O", "bonds_made": "1 In–O and 1 Zn–O"}, "saddle": {"its_unstable_mode_moves_most": "H", "hydrogen": [{"nearest_O_Å": 2.535, "its_metals": "In at 1.82 Å (4 O)", "Bader_charge_e": -0.4}], "atoms_within_3.5_Å_of_the_moving_H_xyz": "H 0.00 0.00 0.00; In -1.11 1.08 -0.96; Zn -0.46 -2.21 -0.25; O -1.92 -1.11 -1.23; O -0.37 0.16 2.60; O 2.46 0.16 -1.50; O 0.37 -2.05 -2.12; O -0.32 2.95 -0.64; O 2.70 -0.80 1.44; Zn -0.17 2.08 2.49; O -0.96 0.68 -3.05; Ga -1.04 -1.15 -2.91; Ga 2.09 -1.55 -2.03; Ga 3.29 0.45 0.13; O 1.12 -3.16 0.72; O 2.69 2.15 0.45", "imaginary_wavenumber_cm⁻¹": 72}, "end": {"hydrogen_is": "H on metal", "hydrogen": [{"nearest_O_Å": 2.675, "its_metals": "In at 1.76 Å (4 O)", "Bader_charge_e": -0.36}]}, "end_over_the_start_eV": {"r²SCAN": 0.41, "HSE06": 0.41, "DD-PBE0": 0.43, "HISS": 0.49, "HSE06, relaxed": 0.41}, "barrier_eV": {"r²SCAN": 0.65, "HSE06": 0.54, "DD-PBE0": 0.55, "HISS": 0.54, "HSE06, relaxed": 0.55}, "barrier's_range_across_methods": {"eV": 0.12, "percent_of_their_mean": 21}, "zero-point_change_eV": -0.04, "rates": {"100 °C": {"prefactor_THz": 110.0, "log10_of_the_rate_per_second": {"r²SCAN": 5.2, "HSE06": 6.7, "DD-PBE0": 6.6, "HISS": 6.8, "HSE06, relaxed": 6.6}, "range_in_decades": 1.6, "H's_rate_over_D's": 1.3}, "250 °C": {"prefactor_THz": 92.0, "log10_of_the_rate_per_second": {"r²SCAN": 7.7, "HSE06": 8.8, "DD-PBE0": 8.7, "HISS": 8.8, "HSE06, relaxed": 8.7}, "range_in_decades": 1.1, "H's_rate_over_D's": 1.1}, "400 °C": {"prefactor_THz": 86.0, "log10_of_the_rate_per_second": {"r²SCAN": 9.0, "HSE06": 9.9, "DD-PBE0": 9.8, "HISS": 9.9, "HSE06, relaxed": 9.8}, "range_in_decades": 0.9, "H's_rate_over_D's": 1.1}}, "notes": ["In HISS there is little or no barrier back, so the end wouldn't last."]}]}], "note_on_the_runs": "A run of rough relaxations has up to four, with the time of all and the steps of the longest.", "run_times": ["rough r²SCAN relaxations of a search, in our DFT code, 10 runs (169 atoms): 154 to 643 s each on 8 vCPUs (AMD EPYC).", "rough r²SCAN bands, with their saddles and descents, in our DFT code, 65 runs (169 atoms): 148 to 2,960 s each on 8 vCPUs (AMD EPYC, Intel Xeon).", "r²SCAN saddle search and single point, in our DFT code, 6 runs (169 atoms): 379 to 990 s each on 8 vCPUs (AMD EPYC, Intel Xeon).", "single points in HSE06, DD-PBE0, HISS, with the search for lower states, in our DFT code, 9 runs (169 atoms): 39 to 73 s each on one H200.", "HSE06 saddle search and single point, in our DFT code, 4 runs (169 atoms): 34 to 42 s each on one H200.", "r²SCAN relaxation and single point, in our DFT code, 5 runs (169 atoms): 275 to 356 s each on 8 vCPUs (AMD EPYC).", "HSE06 relaxation and single point, in our DFT code, 5 runs (169 atoms): 23 to 28 s each on one H200.", "the whole cell's rough r²SCAN force constants, by finite differences, in our DFT code, 5 runs (169 atoms): 172 to 211 s each on one H200.", "HSE06 saddle search and single point, in our DFT code (169 atoms): 40 s on one H100.", "the whole cell's rough r²SCAN force constants, by finite differences, in our DFT code, 8 runs (169 atoms): 182 to 221 s each on one H100.", "single points in HSE06, DD-PBE0, HISS, with the search for lower states, in our DFT code (169 atoms): 53 s on one H100.", "single points in r²SCAN, HSE06, DD-PBE0, HISS, with the search for lower states, in our DFT code, 10 runs (169 atoms): 44 to 102 s each on one H100."]}